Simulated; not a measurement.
{"formula": "K4La3US8", "space_group": "R-3m", "property": "electric field gradients and quadrupole couplings", "method": {"name": "r²SCAN+rVV10", "program": "dft", "known_error": "In our tests on 74 crystals, none a known magnet or with a U, 83 quadrupole couplings lay typically 10% from the measured ones, but small ones can be far off, and in four salts with nearly degenerate d orbitals Fe's Mössbauer splittings were mostly 1.6 to 3 times too large."}, "notes": ["The gradients are for atoms at rest. Vzz is the tensor's principal value of largest size. A coupling is the size of eQVzz/h, for the isotope's tabulated quadrupole moment Q (Stone, IAEA, INDC(NDS)-0833, 2021). A site's number counts its element's sites in the structure's order.", "Spin–orbit coupling is left out, which can move the gradients at and beside U. In our tests it moved some heavy elements' by next to nothing, and Bi's in Bi₂Se₃ by over half.", "The gradients are those of the magnetic state, whose order, uneven filling of the orbitals or slight distortion can give a site a gradient or an asymmetry that the structure's symmetry forbids. Where it makes a site's atoms differ, the largest is given. An NQR line leaves out the hyperfine field of that order, which would split it.", "The remaining notes are on the crystal's structure and ground state.", "A partly filled 5f shell has several states in r²SCAN, and a calculation can end in one that is up to 0.1 eV per atom above the lowest, with another gap and another ranking of the magnetic orders.", "The ground state's moments on uranium are the spins alone, without the orbital moments that spin–orbit coupling brings. The real moments on uranium, and their order, may be quite different, or they may vanish.", "r²SCAN puts the filled 5f levels of uranium too high and the empty ones too low, so the real gap may be much wider than r²SCAN's.", "With spin–orbit coupling a gap in r²SCAN+rVV10 is usually too narrow, so it needn't be nearer the real one than the gap without.", "r²SCAN+rVV10 can choose the wrong magnetic order, or give one to a crystal that really has none."], "caution": "The crystal's structure or ground state is in some doubt; see the notes after the results.", "structure": {"cell": {"a": 8.475, "c": 21.807}, "sites": [["K", "3a", 0, 0, 0], ["K", "9e", 0.5, 0, 0], ["La", "9d", 0.5, 0, 0.5], ["U", "3b", 0, 0, 0.5], ["S", "6c", 0, 0, 0.2378], ["S", "18h", 0.1634, 0.8366, 0.5702]], "relaxed_in": "r²SCAN+rVV10", "starting_structure": "a calculated one from the Alexandria database"}, "values": {"sites": {"K1": {"Vzz_1e21_V_per_m2": -1.09, "asymmetry": 0.0, "isotope": "39K", "quadrupole_coupling_size_MHz": 1.59, "highest_NQR_line_MHz": 0.795}, "K2": {"Vzz_1e21_V_per_m2": -1.22, "asymmetry": 0.17, "isotope": "39K", "quadrupole_coupling_size_MHz": 1.78, "highest_NQR_line_MHz": 0.896}, "La": {"Vzz_1e21_V_per_m2": 5.92, "asymmetry": 0.13, "Vzz_axis": "at 64° to its shortest bond (to S)", "isotope": "139La", "quadrupole_coupling_size_MHz": 29.5, "highest_NQR_line_MHz": 6.31}, "U": {"Vzz_1e21_V_per_m2": null}, "S1": {"Vzz_1e21_V_per_m2": 0.55, "asymmetry": 0.0, "isotope": "33S", "quadrupole_coupling_size_MHz": 0.915, "highest_NQR_line_MHz": 0.458}, "S2": {"Vzz_1e21_V_per_m2": 0.55, "asymmetry": 0.44, "isotope": "33S", "quadrupole_coupling_size_MHz": 0.928, "highest_NQR_line_MHz": 0.479}}}, "ground_state": {"method": "r²SCAN+rVV10", "program": "dft", "energy_above_hull_meV_per_atom": 4, "magnetic_order": "antiferromagnetic", "kind_of_order_is_decided_in_this_method": false}, "notes_on_the_results": {"notes": ["In 10²¹ V/m², Vzz comes out as +7.89 (asymmetry 0.01) at U. That isn't given as a value, since the f shell may be partly filled, and this calculation can't be relied on for which of its orbitals are filled.", "Among the atoms of La, Vzz lies along 3 different directions.", "The remaining notes are on the crystal's structure and ground state.", "The magnetic order is undecided, since the lowest states are too close to rank with confidence. The spins lie 8.5 Å or more apart and hardly couple, so they would be paramagnetic at all but the lowest temperatures.", "The gap depends on the order: in r²SCAN+rVV10 and on the same k-points, another state, with a net moment of 3.0 μB per formula unit, has a gap that is 0.10 eV narrower.", "The ground state's band edges weren't searched for again with spin–orbit coupling, so its gap with that may be too wide."]}, "run_times": {"this_property": ["r²SCAN+rVV10 single point with electric field gradients (32 atoms, 64 k-points, spin-polarised): 1.8 min on 16 vCPUs (AMD EPYC)."]}}